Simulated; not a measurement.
{"material": "amorphous SiO₂/largely crystalline HfO₂ with an oxide layer of 50% Ce and 50% Mg", "family": "dipole layers between amorphous silica and largely crystalline hafnia", "design": {"dopant": "Ce", "codopant": "Mg", "share": 50}, "added_cations_1e14_per_cm2": {"Ce": 3.63, "Mg": 3.63}, "method": "Learned potentials made this structure. NEP89 quenched the two films, and PET-MAD relaxed them, and then, with every mass set to 25 u, melted the middle of the stack at 5000 K, held it at 3200 K for 4.5 ps, cooled it to 1400 K in 9 ps and then to 100 K, and relaxed it. r²SCAN at 500 eV (PAW, Γ point, dipole correction) then relaxed it for up to 12 steps, towards 0.12 eV/Å. Atoms tagged 0 stayed where the potentials put them, and those tagged 2 moved as one body. The undoped stacks' and crystalline oxides' values were calculated beforehand in the DFT code, with the same PAW files. A threshold shift is the vacuum step of a blank, which is the same stack with a layer of HfO₂, less this stack's.", "check_against_measurements": "This method missed its check: for six elements, differences between mean shifts were 0.32 V off, where 0.25 was allowed and predicting no change gives 0.44. That supports a large change's direction, and not its size. The other quantities are unchecked. No measured shift was compared for Ce.", "limits": "There is no silicon channel, gate metal or fixed charge, and the layer was put at the interface by hand. The potentials have no explicit long-range electrostatics. PET-MAD's energies favour large dipoles more than r²SCAN's do, so it probably exaggerates differences between layers. The slab's free faces can set its gap. The melt's height is fixed by an assumed volume for each oxide, which the added thickness mostly repeats.", "note": "This is one small glass. Its step scatters from glass to glass by 0.6 to 1.2 V, depending on the layer, so only the mean of many is a prediction. A state's shares are as the DFT code divides it among the atoms, and another division would give other shares.", "zero_of_the_shifts": "The blank only adds HfO₂ to HfO₂, which should shift nothing, yet its vacuum step lies 0.26 ± 0.05 V from that of the stack with no layer, for an unknown cause. So the zero of these shifts is unsure by about that much, and those from the blank were mostly more negative than the measured ones.", "threshold_shift_of_all_cells_V": {"mean": -0.422, "standard_error": 0.064, "cells": 125, "mean_from_the_stack_with_no_layer": -0.147}, "r2SCAN": {"vacuum_step_hafnia_less_silica_eV": -0.768, "slab_gap_eV": 1.564, "highest_filled_state_shares": {"O": 0.95, "Si": 0.0, "Hf": 0.04, "Mg": 0.0, "Ce": 0.0}, "lowest_empty_state_shares": {"O": 0.03, "Si": 0.0, "Hf": 0.0, "Mg": 0.0, "Ce": 0.97}, "threshold_shift_V": -1.617, "largest_force_left_eV_per_angstrom": 0.191, "dopants": {"Ce": {"effective_coordination_number": 5.21, "oxygen_bond_angstrom": 2.233, "share_of_its_oxygens_on_Si": 0.41, "share_of_its_oxygens_on_Hf": 0.47}, "Mg": {"effective_coordination_number": 4.26, "oxygen_bond_angstrom": 2.021, "share_of_its_oxygens_on_Si": 0.53, "share_of_its_oxygens_on_Hf": 0.65}}, "Si_O_Si_bridges": 38, "oxygens_on_one_Si": 20, "O_O_bonds": 0}, "structure_from_the_learned_potentials": {"cell_angstrom": [10.5, 10.5, 29.0], "elements": "O Si Si Si O O O Si O O O Si Si O Si O Si Si Si O Si O O Si O O O Si Si O O O O O Si O O Si O O Si O O O O Si O O Si O O O O Si O Si O O O Si Si O O Si O O O O O O O O Hf O O Hf O O O O Hf O O Hf Hf O Hf O O O Hf O Hf O O O O O Hf O Hf O O O Hf O O Hf O O Hf Hf O O Hf O O O O Hf Hf O O O O Hf O Hf O O Hf O O O Hf O O O Hf O Hf O O Hf O O O Mg O O O O O Mg O O Mg Ce Mg O Ce Ce Ce O", "tags": "11100011111001000110111001011001110001011000001100101011000001110010000121212211121221122211111221212111221211112122221122111122221211222222112111111111111111111111", "positions_angstrom": [[5.41, 2.209, 11.536], [4.124, 3.184, 11.56], [6.547, 7.209, 9.257], [1.159, 3.825, 6.057], [6.919, 7.622, 6.072], [6.469, 1.469, 6.294], [10.318, 4.173, 10.02], [9.384, 3.598, 11.232], [8.414, 7.47, 12.062], [9.267, 9.78, 13.0], [4.166, 5.438, 15.842], [8.874, 3.632, 6.382], [10.361, 4.846, 8.557], [4.098, 7.031, 18.202], [3.841, 4.795, 5.86], [1.033, 4.197, 7.643], [7.846, 0.888, 6.971], [8.217, 1.048, 10.081], [3.269, 9.665, 10.239], [4.77, 3.497, 5.462], [7.674, 6.089, 11.696], [9.782, 0.635, 10.243], [1.88, 5.593, 17.108], [8.081, 8.376, 6.956], [1.217, 0.791, 8.293], [5.591, 7.864, 10.352], [1.856, 8.238, 7.474], [2.506, 5.489, 15.591], [0.53, 10.453, 9.498], [8.982, 2.022, 6.676], [10.392, 9.069, 8.926], [4.389, 4.368, 12.613], [2.977, 8.146, 10.69], [6.33, 6.012, 12.577], [2.26, 1.358, 7.191], [3.602, 4.779, 7.46], [3.718, 9.927, 8.684], [8.931, 8.279, 13.376], [2.317, 4.683, 5.268], [8.282, 2.607, 10.555], [5.693, 0.618, 11.726], [7.567, 8.204, 8.516], [1.594, 2.268, 6.042], [10.159, 4.002, 5.43], [4.715, 6.122, 5.539], [6.066, 3.047, 6.345], [2.768, 2.448, 12.055], [7.108, 0.309, 10.999], [0.318, 7.854, 7.95], [0.245, 6.421, 8.723], [1.754, 10.276, 10.557], [8.157, 9.908, 6.415], [5.947, 9.127, 16.361], [4.162, 3.597, 8.402], [10.291, 2.925, 12.417], [4.698, 5.685, 17.424], [7.372, 3.883, 5.82], [3.384, 2.216, 8.003], [7.768, 0.681, 8.557], [3.17, 9.232, 7.308], [5.41, 7.195, 6.549], [4.035, 3.901, 10.02], [7.347, 6.04, 10.078], [0.678, 1.822, 18.814], [5.585, 6.609, 8.064], [2.811, 0.039, 6.414], [4.375, 10.412, 11.111], [9.612, 7.793, 6.829], [8.996, 4.578, 7.705], [4.389, 8.449, 6.617], [5.712, 3.369, 7.916], [7.389, 0.058, 17.895], [4.223, 0.078, 23.303], [9.579, 3.354, 16.565], [5.696, 0.08, 21.918], [2.977, 0.061, 19.606], [2.931, 8.836, 23.675], [8.216, 7.078, 21.724], [9.658, 6.123, 16.225], [9.567, 9.077, 19.811], [10.412, 4.884, 17.509], [8.219, 3.579, 21.725], [4.297, 4.385, 18.293], [4.224, 3.579, 23.306], [6.808, 5.332, 22.21], [6.966, 8.703, 19.961], [8.113, 9.609, 16.209], [5.691, 7.08, 21.916], [0.124, 1.829, 23.726], [0.124, 8.83, 23.729], [1.46, 2.827, 13.48], [1.242, 3.258, 18.286], [7.717, 3.7, 19.597], [7.054, 1.756, 20.139], [9.634, 1.637, 19.15], [2.97, 0.08, 21.718], [5.371, 8.828, 23.731], [10.135, 9.581, 15.917], [9.475, 3.579, 23.306], [2.027, 4.166, 14.804], [1.557, 5.334, 22.204], [5.726, 0.176, 13.274], [5.815, 2.017, 15.768], [7.017, 3.098, 17.808], [1.561, 1.831, 22.203], [0.44, 7.082, 21.913], [1.962, 8.846, 19.997], [6.811, 1.829, 22.211], [3.946, 1.858, 19.191], [1.819, 8.484, 17.096], [7.744, 2.908, 15.97], [8.8, 7.322, 19.524], [5.695, 3.58, 21.919], [6.819, 5.322, 20.12], [1.56, 8.832, 22.202], [0.444, 0.081, 21.912], [0.122, 5.331, 23.729], [5.369, 5.33, 23.732], [4.58, 9.748, 18.81], [2.892, 3.678, 19.535], [9.473, 7.08, 23.306], [8.222, 0.073, 21.726], [2.023, 5.41, 19.962], [2.35, 9.49, 14.335], [8.616, 4.806, 11.973], [8.322, 0.115, 19.659], [2.968, 3.582, 21.722], [9.478, 0.077, 23.305], [8.182, 5.332, 23.68], [8.184, 1.832, 23.681], [1.698, 10.257, 16.12], [2.928, 5.335, 23.675], [6.195, 6.266, 17.278], [8.002, 7.935, 17.691], [6.809, 8.83, 22.209], [2.964, 7.089, 21.72], [0.443, 3.582, 21.914], [2.932, 1.832, 23.674], [4.22, 7.081, 23.304], [5.372, 1.829, 23.732], [2.003, 7.271, 18.746], [0.079, 6.89, 18.661], [8.182, 8.829, 23.682], [5.913, 8.265, 18.206], [2.048, 6.817, 14.86], [3.626, 0.298, 16.257], [10.323, 7.547, 13.82], [9.795, 0.546, 14.258], [1.643, 1.804, 20.162], [4.139, 7.84, 13.204], [7.184, 4.596, 15.112], [2.306, 6.094, 12.091], [1.441, 0.585, 18.074], [0.371, 7.569, 15.795], [1.022, 1.332, 14.668], [7.92, 8.12, 14.714], [7.761, 6.358, 15.967], [4.326, 6.47, 11.434], [5.631, 4.86, 14.029], [8.251, 0.953, 15.353], [1.775, 7.898, 12.863], [4.587, 9.475, 14.561], [5.343, 1.296, 17.537], [9.203, 4.907, 19.101]]}, "structure_after_r2SCAN": {"cell_angstrom": [10.5, 10.5, 29.0], "elements": "O Si Si Si O O O Si O O O Si Si O Si O Si Si Si O Si O O Si O O O Si Si O O O O O Si O O Si O O Si O O O O Si O O Si O O O O Si O Si O O O Si Si O O Si O O O O O O O O Hf O O Hf O O O O Hf O O Hf Hf O Hf O O O Hf O Hf O O O O O Hf O Hf O O O Hf O O Hf O O Hf Hf O O Hf O O O O Hf Hf O O O O Hf O Hf O O Hf O O O Hf O O O Hf O Hf O O Hf O O O Mg O O O O O Mg O O Mg Ce Mg O Ce Ce Ce O", "tags": "11100011111001000110111001011001110001011000001100101011000001110010000121212211121221122211111221212111221211112122221122111122221211222222112111111111111111111111", "positions_angstrom": [[5.296, 2.092, 11.304], [4.083, 3.129, 11.462], [6.538, 7.212, 9.244], [1.159, 3.825, 6.057], [6.919, 7.622, 6.072], [6.469, 1.469, 6.294], [10.3, 4.135, 10.005], [9.31, 3.609, 11.19], [8.287, 7.547, 11.864], [9.143, 9.995, 12.687], [4.246, 5.789, 15.54], [8.874, 3.632, 6.382], [10.361, 4.846, 8.557], [4.168, 7.475, 17.8], [3.841, 4.795, 5.86], [1.033, 4.197, 7.643], [7.846, 0.888, 6.971], [8.198, 1.028, 10.073], [3.256, 9.574, 10.204], [4.77, 3.497, 5.462], [7.606, 6.101, 11.626], [9.788, 0.681, 10.208], [2.008, 5.915, 16.853], [8.081, 8.376, 6.956], [1.217, 0.791, 8.293], [5.586, 7.858, 10.341], [1.856, 8.238, 7.474], [2.587, 5.737, 15.338], [0.528, 10.457, 9.489], [8.982, 2.022, 6.676], [10.392, 9.069, 8.926], [4.371, 4.234, 12.572], [2.929, 8.024, 10.472], [6.254, 5.943, 12.478], [2.26, 1.358, 7.191], [3.602, 4.779, 7.46], [3.718, 9.927, 8.684], [8.852, 8.488, 13.068], [2.317, 4.683, 5.268], [8.207, 2.589, 10.569], [5.66, 0.551, 11.652], [7.567, 8.204, 8.516], [1.594, 2.268, 6.042], [10.159, 4.002, 5.43], [4.715, 6.122, 5.539], [6.066, 3.047, 6.345], [2.658, 2.462, 11.834], [7.06, 0.243, 10.91], [0.318, 7.854, 7.95], [0.245, 6.421, 8.723], [1.745, 10.201, 10.546], [8.157, 9.908, 6.415], [5.944, 9.499, 15.938], [4.162, 3.597, 8.402], [10.163, 2.884, 12.397], [4.806, 6.113, 17.106], [7.372, 3.883, 5.82], [3.384, 2.216, 8.003], [7.768, 0.681, 8.557], [3.17, 9.232, 7.308], [5.41, 7.195, 6.549], [4.027, 3.95, 9.989], [7.294, 5.984, 10.01], [0.786, 2.17, 18.341], [5.585, 6.609, 8.064], [2.811, 0.039, 6.414], [4.322, 10.222, 11.214], [9.612, 7.793, 6.829], [8.996, 4.578, 7.705], [4.389, 8.449, 6.617], [5.712, 3.369, 7.916], [7.405, 0.472, 17.389], [4.312, 0.506, 22.838], [9.77, 3.676, 16.1], [5.784, 0.507, 21.453], [3.08, 0.467, 19.147], [3.019, 9.263, 23.21], [8.304, 7.505, 21.259], [9.713, 6.444, 15.91], [9.637, 9.524, 19.363], [10.519, 5.203, 17.149], [8.308, 4.006, 21.26], [4.469, 4.837, 18.016], [4.312, 4.006, 22.841], [6.896, 5.759, 21.745], [7.043, 9.181, 19.528], [8.123, 10.002, 15.711], [5.779, 7.507, 21.451], [0.213, 2.256, 23.261], [0.212, 9.257, 23.264], [1.497, 3.122, 13.276], [1.364, 3.594, 17.81], [7.734, 4.108, 19.149], [7.14, 2.166, 19.695], [9.741, 1.96, 18.639], [3.059, 0.507, 21.252], [5.46, 9.255, 23.266], [10.13, 9.895, 15.545], [9.564, 4.006, 22.841], [2.163, 4.334, 14.675], [1.646, 5.761, 21.739], [5.784, 0.232, 13.218], [5.72, 2.821, 15.204], [7.086, 3.397, 17.36], [1.649, 2.258, 21.738], [0.528, 7.51, 21.448], [2.047, 9.281, 19.533], [6.899, 2.256, 21.746], [3.97, 2.257, 18.47], [1.855, 8.78, 16.671], [7.936, 3.295, 15.591], [8.878, 7.796, 19.1], [5.784, 4.007, 21.454], [6.945, 5.805, 19.645], [1.648, 9.259, 21.737], [0.533, 0.508, 21.448], [0.21, 5.758, 23.264], [5.457, 5.758, 23.267], [4.662, 10.182, 18.328], [2.977, 4.071, 19.084], [9.562, 7.507, 22.841], [8.31, 0.5, 21.26], [2.073, 5.782, 19.533], [2.242, 9.595, 13.947], [8.622, 4.87, 11.91], [8.345, 0.544, 19.175], [3.057, 4.009, 21.257], [9.567, 0.504, 22.84], [8.27, 5.759, 23.214], [8.273, 2.259, 23.216], [1.641, 10.545, 15.69], [3.017, 5.763, 23.21], [6.288, 6.687, 16.911], [8.074, 8.385, 17.261], [6.897, 9.257, 21.744], [3.052, 7.516, 21.255], [0.531, 4.009, 21.448], [3.02, 2.26, 23.21], [4.309, 7.508, 22.839], [5.46, 2.256, 23.267], [2.065, 7.635, 18.378], [0.132, 7.24, 18.302], [8.27, 9.256, 23.217], [5.996, 8.707, 17.793], [1.981, 6.976, 14.558], [3.638, 0.587, 15.68], [10.254, 7.773, 13.497], [9.739, 1.057, 13.577], [1.746, 2.188, 19.695], [4.029, 7.787, 12.958], [7.382, 4.971, 14.796], [2.25, 5.938, 11.94], [1.54, 0.925, 17.606], [0.371, 7.9, 15.46], [1.033, 1.587, 14.332], [7.87, 8.38, 14.397], [7.83, 6.723, 15.62], [4.316, 6.352, 11.332], [5.616, 4.655, 14.046], [8.255, 1.365, 14.854], [1.687, 7.857, 12.534], [4.432, 9.463, 14.26], [5.334, 1.678, 16.835], [9.349, 5.085, 18.712]]}, "run_times": ["melt and quench of 2 cells with the learned potential PET-MAD, 64 runs (164 atoms): 2,116 to 5,305 s each on 4 vCPUs (AMD EPYC, Intel Xeon).", "r²SCAN relaxation, 128 runs (164 atoms): 418 to 20,547 s each on 16 vCPUs (AMD EPYC, Intel Xeon).", "HSE06 single point, 4 runs (164 atoms): 503 to 865 s each on 16 vCPUs (AMD EPYC, Intel Xeon)."]}